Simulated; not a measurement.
{"formula": "W7Mo", "space_group": "Im-3m", "property": "dilute substitutional solute", "of": {"solute": "Rh"}, "method": {"name": "r²SCAN supercell, relaxed in a fixed cell and corrected for its strain", "program": "dft", "known_error": "In pure non-magnetic metals, plain r²SCAN missed 22 measured heats of solution by 0.13 eV on average and up to 0.5, 32 changes of volume by 0.6 Å³ and up to 3.8, with transition metals' the worst, and 18 bindings with a vacancy by 0.07 eV and up to 0.2, and all three heats at saturation were 0.3 to 0.7 eV too high; no compound was checked."}, "notes": ["One atom of Rh took the place of one of Mo or W in a supercell of 64 atoms that repeats every 11.0 Å, and the atoms were relaxed in the fixed cell. Each of three unlike sites was calculated.", "No site between the atoms was calculated. Each relaxation kept its starting symmetry, so a lower form with less would have been missed. Zero-point motion and the entropy of vibrations are left out.", "Only the kinds of vacancy beside the solute were calculated, and the host's commonest may be another.", "An element's sites are numbered in the order in which the structure lists them.", "The values leave out spin–orbit coupling."], "structure": {"cell": {"a": 6.336}, "sites": [["W", "6b", 0, 0.5, 0.5], ["W", "8c", 0.25, 0.25, 0.25], ["Mo", "2a", 0, 0, 0]], "relaxed_in": "r²SCAN", "starting_structure": "an ordered model of a disordered alloy, made by putting other elements into a structure from the Materials Project or the Crystallography Open Database and relaxing it with the learned potential PET-OMat"}, "values": {"replaces": "Mo", "heat_of_solution_from_its_element_eV": 0.93, "chemical_potential_of_the_replaced_atom_for_that_heat_from_its_element_eV": -0.02, "heat_of_solution_at_saturation_eV": 1.32, "change_of_volume_Å3_per_solute_atom": -1.5, "strongest_binding_with_a_neighbouring_vacancy_eV": 0.47, "that_vacancy_is_of": "W"}, "ground_state": {"method": "r²SCAN", "program": "dft", "energy_above_hull_meV_per_atom": 8, "magnetic_order": "none"}, "notes_on_the_results": {"notes": ["Its heat of solution on Mo is 0.93 eV, counted from fcc Rh (space group Fm-3m). That is for the growth of the host that favours the solute most, with a chemical potential, counted from the element at 0 K, of −0.02 eV for Mo, in equilibrium with elemental W. It would be 0.95 eV on W2 and 0.95 eV on W1, in the growth that favours each. At saturation the heat on Mo is 1.32 eV, with chemical potentials, counted from the elements at 0 K, of −0.40 eV for Rh and −0.02 eV for Mo, in equilibrium with elemental W and solid WRh₂ from Alexandria. That heat depends on how stable solid WRh₂ really is, for which only a predicted structure was used. The higher that is, the less dissolves.", "Relaxing moves the nearest atoms: 14 W by under 0.01 Å on average. By the cell's stress and the host's bulk modulus, each atom of Rh would shrink the crystal by 1.5 Å³, or 9% of a mean atom's volume. The Rh has next to no moment.", "Its binding energy with a vacancy of W2 at 2.74 Å is 0.47 eV, so they attract. There the Rh, which is on Mo, moves 0.03 Å towards the empty site. With other neighbours it is 0.13 eV for W1 at 3.17 Å. Each is counted from the solute and the vacancy in cells of their own, with every cell corrected for its strain. A lone vacancy takes 3.48 eV on W2 and 3.54 eV on W1, in the growth for which the heat of solution is given.", "The remaining notes are on the crystal's structure and ground state.", "The crystal lies 8 meV per atom above another structure of this formula, one from Alexandria in space group R-3m."]}, "run_times": {"this_property": ["Choice of a supercell: 2 s on 16 vCPUs (AMD EPYC).", "r²SCAN single point, 3 runs (8 atoms, 12×12×12 k-mesh): 11 to 25 s each on 4 vCPUs, summing to 48 s.", "r²SCAN single point, 16 runs: from 47 s (63 atoms, 3×3×3 k-mesh, spin-polarised) to 3.8 min (63 atoms, 6×6×6 k-mesh) on 16 vCPUs (AMD EPYC), summing to 28 min.", "r²SCAN relaxation in a fixed cell, 14 runs (3×3×3 k-mesh): from 23 s (64 atoms, 4 steps) to 81 s (63 atoms, 5 steps) on 16 vCPUs (AMD EPYC), summing to 11 min.", "Together these used 10 vCPU-hours.", "Its runs, timed or not, include those on the perfect crystal, but not any shared ones behind its elements' energies and its competing phases."]}}